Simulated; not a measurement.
{"formula": "CsCrGe2Cl8", "space_group": "P-3", "property": "effective masses", "method": {"name": "r²SCAN+U+rVV10 without spin–orbit coupling or phonons, as the bare bands' conductivity masses, averaged over each edge's carriers at 300 K", "program": "The DFT code and BoltzTraP2 26.3.1"}, "notes": ["A carrier's mass is the harmonic mean over directions.", "The distance to the next band is the least at one k-point, among the states within 0.1 eV of the edge.", "A density-of-states mass is that of one band with both spins which would hold as many carriers.", "The moments are held in their order, which a real crystal may have lost at 300 K. Another order, even of nearly the same energy, can halve or double a heavy mass.", "Values are capped at 50 mₑ. A heavier mass is only rough, and the interpolation's noise can make it far too light.", "These masses can depend strongly on the U, and with the same U two codes differed by a quarter in one of our tests. Real carriers in such a crystal may hop as small polarons, which are left out.", "The remaining notes are on the crystal's structure and ground state.", "In our tests on five chlorides and bromides, the gap in r²SCAN with a U was up to 1.5 eV too narrow.", "r²SCAN+U+rVV10 can choose the wrong magnetic order, or give one to a crystal that really has none."], "caution": "Some of these results are doubtful; see the notes after them.", "structure": {"cell": {"a": 6.53, "c": 8.628}, "sites": [["Cs", "1a", 0, 0, 0], ["Cr", "1b", 0, 0, 0.5], ["Ge", "2d", "1/3", "2/3", 0.344], ["Cl", "2d", "1/3", "2/3", 0.0811], ["Cl", "6g", 0.0725, 0.3228, 0.6587]], "relaxed_in": "r²SCAN+U+rVV10 (U = 1 eV on Cr)", "starting_structure": "a calculated one from the Alexandria database"}, "values": {"electron_mass_mₑ": 3.5, "electron_masses_by_direction_mₑ": {"in the ab plane": 2.4, "along c": "over 50"}, "electron_density_of_states_mass_mₑ": 4.8, "effective_density_of_conduction_states_at_300_K_per_cm3": 2.6e+20, "conduction_bottom_at": "M", "distance_to_the_next_conduction_band_of_its_spin_eV": 0.06, "distance_to_the_conduction_bottom_of_the_other_spin_eV": 0.96, "hole_mass_mₑ": 3.4, "hole_masses_by_direction_mₑ": {"in the ab plane": 4.3, "along c": 2.3}, "hole_density_of_states_mass_mₑ": 3.7, "effective_density_of_valence_states_at_300_K_per_cm3": 1.8e+20, "valence_top_at": "A", "distance_to_the_next_valence_band_of_its_spin_eV": 0.17, "distance_to_the_valence_top_of_the_other_spin_eV": 0.14}, "ground_state": {"method": "r²SCAN+U+rVV10", "program": "dft", "energy_above_hull_meV_per_atom": 35, "magnetic_order": "ferromagnetic", "kind_of_order_is_decided_in_this_method": false}, "notes_on_the_results": {"notes": ["Electrons, whose edge lies at M: 2.36 mₑ in the ab plane and 65 along c, with a harmonic mean of 3.48. Their density-of-states mass, that of one band with both spins which would hold as many carriers as all their valleys do, is 4.79 mₑ. At the edge's own wavevector, the next band of its spin lies 0.24 eV higher. Among the states within 0.1 eV of the edge, that vertical distance falls to about 0.06 eV. The other spin's edge lies about 0.96 eV higher.", "The remaining notes are on the crystal's structure and ground state.", "The magnetic order is undecided, since the lowest states are too close to rank with confidence.", "The gap depends on the order: in r²SCAN+U+rVV10 and on the same k-points, another state, with opposed spins and no net moment, has a gap that is 0.11 eV wider."], "on_the_method": {"known_error": "We have no test on magnets or on bands as narrow as its electrons' and holes', whose masses depend strongly on the functional and the U, and whose real carriers often hop as small polarons."}}, "run_times": {"this_property": ["r²SCAN+U+rVV10 single point with band energies, 6 runs (12 atoms, 144 k-points, spin-polarised): from 9 s (bands at 1 k-point) to 56 s (bands at 320 k-points) on 16 vCPUs, summing to 2.5 min.", "BoltzTraP2, band interpolation and Boltzmann transport (12 atoms, 6 bands, 456 irreducible k-points): 4 s on 4 vCPUs (AMD EPYC).", "Together these used 39 vCPU-minutes."]}}